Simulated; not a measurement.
{"formula": "C7H8AuBrN2", "space_group": "P-1", "property": "band gap under pressure", "method": {"name": "r²SCAN+rVV10, from cells of slightly less and more volume with the shape and atoms relaxed, at 0 K", "program": "dft", "known_error": "In our tests of r²SCAN on nine mostly stiff crystals without moments, the gap's dE/d ln V was on average 1.0 eV from the measured one and its dE/dP 7 meV per GPa, though a soft crystal's error per GPa can be many times that."}, "notes": ["Its molecules, chains or layers are only weakly bound to one another, so the modulus, and any slope per GPa, is rough.", "The slopes leave out spin–orbit coupling, which can change them.", "The remaining notes are on the crystal's structure and ground state.", "In a crystal of molecules, the gap in r²SCAN+rVV10 was typically 35 to 45% narrower than by G₀W₀ in our tests.", "With spin–orbit coupling a gap in r²SCAN+rVV10 is usually too narrow, so it needn't be nearer the real one than the gap without."], "structure": {"cell": {"a": 7.273, "b": 7.769, "c": 8.986, "alpha": 100.23, "beta": 104.01, "gamma": 115.12}, "sites": [["N", "2i", 0.0138, 0.125, 0.3716], ["N", "2i", 0.1824, 0.0268, 0.2426], ["H", "2i", 0.0888, 0.6672, 0.5742], ["H", "2i", 0.093, 0.1962, 0.9679], ["H", "2i", 0.1603, 0.8549, 0.4781], ["H", "2i", 0.1139, 0.3419, 0.5899], ["H", "2i", 0.282, 0.8769, 0.0947], ["H", "2i", 0.3108, 0.0682, 0.8029], ["H", "2i", 0.307, 0.5466, 0.9112], ["H", "2i", 0.457, 0.9932, 0.2984], ["Au", "2i", 0.4937, 0.325, 0.5657], ["C", "2i", 0.0335, 0.7566, 0.5153], ["C", "2i", 0.0346, 0.0836, 0.853], ["C", "2i", 0.1405, 0.0207, 0.7713], ["C", "2i", 0.2142, 0.1558, 0.3817], ["C", "2i", 0.3569, 0.0134, 0.1978], ["C", "2i", 0.4032, 0.6698, 0.877], ["C", "2i", 0.4883, 0.1878, 0.1579], ["Br", "2i", 0.1673, 0.5107, 0.2036]], "relaxed_in": "r²SCAN+rVV10", "starting_structure": "a measured one from the Crystallography Open Database"}, "values": {"gap_slope_with_pressure_meV_per_GPa": -182, "gap_slope_with_log_volume_eV": 2.18, "least_direct_gap_slope_with_log_volume_eV": 2.05, "hydrostatic_bulk_modulus_GPa": 11.9}, "ground_state": {"method": "r²SCAN+rVV10", "program": "dft", "energy_above_hull_meV_per_atom": 343, "band_gap_eV": 3.47, "band_gap_with_spin_orbit_eV": 3.3, "magnetic_order": "none"}, "notes_on_the_results": {"notes": ["With 2% less and more volume (steps of 0.02 in ln V), and the shape and atoms relaxed, the pressure changes by +0.26 and −0.22 GPa, which is a bulk modulus of 11.9 GPa. Each 1% of volume changes a by 0.38%, b by 0.50% and c by 0.21%, and the angles too.", "The r²SCAN+rVV10 gap changes by −44 meV when squeezed and by +43 meV when stretched, so dE/d ln V is 2.18 eV and dE/dP is −182.3 meV per GPa.", "The least direct gap changes by −40 meV when squeezed and by +42 meV when stretched, so its dE/d ln V is 2.05 eV and its dE/dP is −171.7 meV per GPa."]}, "run_times": {"this_property": ["r²SCAN+rVV10 relaxation in a fixed cell, 11 runs (38 atoms, 100 k-points): from 15 s (1 step) to 74 s (9 steps) on 16 vCPUs, summing to 7.2 min.", "r²SCAN+rVV10 single point with band energies, 3 runs (38 atoms, 36 k-points, bands at 53 k-points): 10 to 11 s each on 16 vCPUs (AMD EPYC), summing to 32 s.", "Together these used 2.1 vCPU-hours."]}}